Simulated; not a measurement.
{"formula": "RaAuAmSe3", "space_group": "Cmcm", "property": "plasma frequency and Fermi velocity", "method": {"name": "r²SCAN+rVV10", "program": "The DFT code and BoltzTraP2 26.3.1", "known_error": "In our tests on 28 metals, its plasma frequencies missed the measured ones by 13% in the median and were mostly too high, most of all in the magnets Fe and FeSn, at 1.7 and 2.6 times the measured."}, "notes": ["BoltzTraP2 interpolated the bands from 770 irreducible k-points. The sums over the Fermi surface are at 300 K, without spin–orbit coupling. The plasma frequency is Drude's, unscreened. All electrons are taken to have one mean free path λ, which isn't calculated. Correlations that make electrons heavier are left out.", "In reality an actinide's 5f bands are much changed by spin–orbit coupling and by correlation, which are left out, so these figures are only a rough guide wherever those bands reach the Fermi level.", "These are the figures of the magnetic order that is given, and can change much with that order.", "The remaining notes are on the crystal's structure and ground state.", "Nearly all the compounds of Am and Ra from which the hull is built are copies of like elements' compounds, so a missing competing phase is likelier than usual.", "A partly filled 5f shell has several states in r²SCAN, and a calculation can end in one that is up to 0.1 eV per atom above the lowest, with another gap and another ranking of the magnetic orders. In our tests against measurement, r²SCAN bound trivalent americium too weakly, by about 0.8 eV for each Am atom, and tetravalent by 0.4. So it can make americium divalent where it really isn't.", "The ground state's moments on americium are the spins alone, without the orbital moments that spin–orbit coupling brings. In trivalent americium, the usual kind, the orbital moment cancels the spin, so americium may really have no moment.", "r²SCAN puts the filled 5f levels of americium too high and the empty ones too low, which can close a gap, and then makes its magnetic order unreliable.", "r²SCAN+rVV10 can give a metal moments that are too large, or that the real one lacks, and can choose the wrong order."], "values": {"plasma_frequency_eV": 1.43, "rms_fermi_velocity_1e5_m_per_s": 1.96, "resistivity_times_mean_free_path_1e-16_ohm_m2": 53.3, "lowest_plasma_frequency_eV": 0.76, "highest_plasma_frequency_eV": 2.07, "resistivity_times_mean_free_path_along_best_axis_1e-16_ohm_m2": 27.6, "resistivity_times_mean_free_path_along_worst_axis_1e-16_ohm_m2": 182, "spin_polarisation_of_current_percent": 100}, "structure": {"cell": {"a": 4.288, "b": 14.525, "c": 10.761}, "sites": [["Ra", "4c", 0, 0.251, 0.25], ["Au", "4c", 0, 0.5372, 0.25], ["Am", "4a", 0, 0, 0], ["Se", "4c", 0, 0.9264, 0.25], ["Se", "8f", 0, 0.3621, 0.5508]], "relaxed_in": "r²SCAN+rVV10", "starting_structure": "a guess, made by putting other elements into another crystal's structure, with its cell estimated from like compounds, by learned potentials and a fit to DFT's volumes"}, "ground_state": {"method": "r²SCAN+rVV10", "program": "dft", "energy_above_hull_meV_per_atom": 0, "magnetic_order": "ferromagnetic"}, "notes_on_the_results": {"notes": ["The plasma frequency is 2.07 eV along c, 1.14 along a and 0.76 along b, with a root mean square of 1.43.", "The resistivity times λ is 27.6 × 10⁻¹⁶ Ω m² along c, 68.7 along a and 182 along b, with a harmonic mean of 53.3.", "The mean plasma frequency is 1.43 eV for the majority spin and 0.00 eV for the minority spin, which add in squares. In these sums the two spins have 0.57 and 0.00 states per eV and atom. With one relaxation time, the current's spin polarisation is 100%, in favour of the majority spin."]}, "run_times": {"this_property": ["r²SCAN+rVV10 single point with band energies, 8 runs (12 atoms, 288 k-points, spin-polarised): from 1.9 min (bands at 66 k-points) to 4.8 min (bands at 385 k-points) on 16 vCPUs (Intel Xeon), summing to 28 min.", "BoltzTraP2, band interpolation and Boltzmann transport, 4 runs (12 atoms, 9 bands): from 3 s (66 irreducible k-points) to 5 s (770 irreducible k-points) on 4 vCPUs (Intel Xeon), summing to 15 s.", "Together these used 7.4 vCPU-hours."]}}